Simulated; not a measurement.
{"formula": "C10H14N2O4S", "space_group": "P-1", "property": "effective masses", "method": {"name": "r²SCAN+rVV10 without spin–orbit coupling or phonons, as the bare bands' conductivity masses, averaged over each edge's carriers at 300 K", "program": "The DFT code and BoltzTraP2 26.3.1"}, "notes": ["A carrier's mass is the harmonic mean over directions.", "The distance to the next band is the least at one k-point, among the states within 0.1 eV of the edge.", "A density-of-states mass gives the effective density of states at 300 K, and can lie under the conductivity mass where a band isn't parabolic.", "Values are capped at 50 mₑ. A heavier mass is only rough, and the interpolation's noise can make it far too light.", "Coordinates of k are in the reciprocal axes of the conventional cell.", "The remaining notes are on the crystal's structure and ground state.", "In a crystal of molecules, the gap in r²SCAN+rVV10 was typically 35 to 45% narrower than by G₀W₀ in our tests."], "structure": {"cell": {"a": 6.759, "b": 9.152, "c": 10.429, "alpha": 71.15, "beta": 77.8, "gamma": 78.07}, "sites": [["C", "2i", 0.0134, 0.3495, 0.294], ["C", "2i", 0.0145, 0.6659, 0.3111], ["C", "2i", 0.1663, 0.8669, 0.6546], ["C", "2i", 0.2057, 0.5532, 0.2832], ["C", "2i", 0.2198, 0.193, 0.0157], ["C", "2i", 0.2932, 0.5888, 0.132], ["C", "2i", 0.3515, 0.0506, 0.6254], ["C", "2i", 0.3646, 0.5503, 0.3675], ["C", "2i", 0.4358, 0.9392, 0.7308], ["C", "2i", 0.4057, 0.0517, 0.1983], ["H", "2i", 0.045, 0.3628, 0.5794], ["H", "2i", 0.0636, 0.1345, 0.4475], ["H", "2i", 0.1049, 0.334, 0.7446], ["H", "2i", 0.0568, 0.7826, 0.2786], ["H", "2i", 0.085, 0.1416, 0.0753], ["H", "2i", 0.1836, 0.5829, 0.0716], ["H", "2i", 0.1784, 0.3157, 0.9626], ["H", "2i", 0.2972, 0.1286, 0.9429], ["H", "2i", 0.3021, 0.5196, 0.4766], ["H", "2i", 0.332, 0.7069, 0.0971], ["H", "2i", 0.4327, 0.5084, 0.115], ["H", "2i", 0.397, 0.1649, 0.5758], ["H", "2i", 0.4087, 0.6663, 0.3365], ["H", "2i", 0.5, 0.4662, 0.3506], ["O", "2i", 0.0828, 0.5712, 0.7978], ["O", "2i", 0.1593, 0.389, 0.3378], ["O", "2i", 0.3273, 0.9366, 0.2181], ["O", "2i", 0.3586, 0.1892, 0.1043], ["N", "2i", 0.0208, 0.8001, 0.631], ["N", "2i", 0.2003, 0.0101, 0.5821], ["S", "2i", 0.3194, 0.7734, 0.7793]], "relaxed_in": "r²SCAN+rVV10", "starting_structure": "a measured one from the Crystallography Open Database"}, "values": {"electron_mass_mₑ": 5.2, "electron_masses_by_direction_mₑ": {"at 2° from a": 2.1, "at 13° from the normal to the ab plane": 9.6, "at 4° from the normal to the ac plane": "over 50"}, "electron_density_of_states_mass_mₑ": 6.0, "effective_density_of_conduction_states_at_300_K_per_cm3": 3.7e+20, "conduction_bottom_at": "zone-boundary point k = (0, 0.5, 0)", "distance_to_the_next_conduction_band_eV": 0.01, "hole_mass_mₑ": 22, "hole_masses_by_direction_mₑ": {"at 5° from [101]": 12, "at 25° from [10−1]": 31, "at 16° from the normal to the ac plane": 42}, "hole_density_of_states_mass_mₑ": 13, "effective_density_of_valence_states_at_300_K_per_cm3": 1.2e+21, "valence_top_at": "near k = (−0.23, 0.33, 0.39)", "distance_to_the_next_valence_band_eV": 0.0}, "ground_state": {"method": "r²SCAN+rVV10", "program": "dft", "energy_above_hull_meV_per_atom": 182, "magnetic_order": "none"}, "notes_on_the_results": {"notes": ["Electrons, whose edge lies at the zone-boundary point k = (0, 0.5, 0): 2.15 mₑ at 2° from a, 9.58 at 13° from the normal to the ab plane and 85 at 4° from the normal to the ac plane, with a harmonic mean of 5.16. Their density-of-states mass, with all bands and valleys, is 6.02 mₑ. At the edge's own wavevector, the next band lies 0.13 eV higher. Among the states within 0.1 eV of the edge, that vertical distance falls to about 0.01 eV.", "The remaining notes are on the crystal's structure and ground state.", "Its volume ends 8% smaller than in the measured structure from which it began. The calculation leaves out thermal and zero-point expansion."], "on_the_method": {"known_error": "We have no test on crystals of molecules or on bands as narrow as its electrons' and holes', whose masses depend strongly on the functional, and whose real carriers often hop as small polarons."}}, "run_times": {"this_property": ["r²SCAN+rVV10 single point with band energies, 5 runs (62 atoms, 18 k-points): from 13 s (bands at 1 k-point) to 81 s (bands at 261 k-points) on 16 vCPUs, summing to 3.8 min.", "BoltzTraP2, band interpolation and Boltzmann transport (62 atoms, 4 bands, 271 irreducible k-points): 2 s on 4 vCPUs (Intel Xeon).", "Together these used 61 vCPU-minutes."]}}